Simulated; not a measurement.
{"formula": "Sn3W(PO4)6", "space_group": "R3", "property": "band gap", "method": {"name": "HSE06, without phonons or spin–orbit coupling, but for the values that name the coupling", "program": "dft"}, "notes": ["HSE06's band edges were sought on its k-mesh, at points where the ground state's bands lie at or near their edges, and where its own levels pointed to a narrower gap. So a place that symmetry doesn't fix is usually taken from those bands, and is only rough.", "The change that spin–orbit coupling makes to the gap is from HSE06 made self-consistent with it.", "Coordinates of k are in the reciprocal axes of the conventional cell."], "caution": "The crystal's structure or ground state is in some doubt; see the notes after the results.", "structure": {"cell": {"a": 8.501, "c": 22.453}, "sites": [["Sn", "3a", 0, 0, 0], ["Sn", "3a", 0, 0, 0.2137], ["Sn", "3a", 0, 0, 0.5053], ["W", "3a", 0, 0, 0.7154], ["P", "9b", -0.0002, 0.2867, 0.6071], ["P", "9b", -0.0037, 0.7163, 0.109], ["O", "9b", -0.0048, 0.8177, 0.7645], ["O", "9b", 0.0059, 0.8085, 0.0507], ["O", "9b", 0.0722, 0.2209, 0.5569], ["O", "9b", 0.0875, 0.2263, 0.2647], ["O", "9b", 0.1878, 0.7441, 0.8271], ["O", "9b", 0.1775, 0.729, 0.1206], ["O", "9b", 0.128, 0.4875, 0.6158], ["O", "9b", 0.1526, 0.4826, 0.3321]], "relaxed_in": "r²SCAN", "starting_structure": "a calculated one from the Materials Project"}, "values": {"band_gap_eV": 4.21, "gap_type": "direct", "valence_top_at": "near k = (0, 0, 0.45)", "conduction_bottom_at": "near k = (0, 0, 0.45)", "least_direct_gap_eV": 4.21, "band_gap_with_spin_orbit_eV": 4.08, "gap_type_with_spin_orbit": "indirect, but nearly direct", "least_direct_gap_with_spin_orbit_eV": 4.1}, "ground_state": {"method": "r²SCAN", "program": "dft", "energy_above_hull_meV_per_atom": 5, "band_gap_eV": 3.14, "band_gap_with_spin_orbit_eV": 3.01, "magnetic_order": "none"}, "notes_on_the_results": {"notes": ["The conduction bands are as low at the zone-boundary point k = (0, 0.5, 1), to within 0.01 eV.", "The remaining notes are on the crystal's structure and ground state.", "The crystal's relaxation moved far from the starting structure."], "on_the_method": {"known_error": "In our tests on 35 oxides of early transition metals to which it gave over 4 eV, HSE06's gap was always wider than the measured one, mostly an edge of absorption, by 1.0 eV on average."}}, "run_times": {"this_property": ["HSE06 single point with band energies, 2 runs (34 atoms, bands at 3 k-points): 31 s (2×2×2 k-mesh) and 77 s (16 k-points) on 16 vCPUs.", "HSE06+SOC single point with band energies (34 atoms, 2×2×2 k-mesh, bands at 3 k-points): 4.8 min on 32 vCPUs (Intel Xeon).", "Together these used 3.0 vCPU-hours."]}}